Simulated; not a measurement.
{"formula": "La2RhZn3Ga4", "space_group": "P-4m2", "property": "optical response and colour of a metal", "method": {"name": "r²SCAN", "program": "dft", "known_error": "In our tests on 21 metals, its reflectance near 633 nm missed the measured one by 4 percentage points in the median, but by 19 to 28 in copper, TiN and AuAl₂, and in an earlier test by 38 in VN."}, "notes": ["The spectrum is that of independent particles, without local fields or spin–orbit coupling. The free electrons' damping isn't calculated, but taken as 0.1 eV. The transitions between bands are smeared by 0.1 eV, and their lifetimes, which would smooth peaks and dips, are left out.", "A reflectance is a flat surface's at normal incidence, and the colour is that of its mirror reflection in daylight. They and ε are means over polarisations. The film is free-standing and has that mean ε, and the sunlight is AM1.5G. The sphere is far smaller than the wavelength, and a value for a range is a mean over photon energy.", "r²SCAN misplaces the f levels of La, so the transitions from or to them are unreliable.", "The lowest plasmon is taken as the first energy at which ε₁ rises through zero with an ε₂ under 2, or under 5 if that zero is sharp. The strongest peak of energy loss can lie far higher. Over 8 eV ε₁ often grazes zero, so the plasmon can be many eV wide, and another zero could have counted. Its energy hasn't been tested against measurement."], "structure": {"cell": {"a": 4.308, "c": 10.416}, "sites": [["La", "2g", 0, 0.5, 0.2458], ["Rh", "1a", 0, 0, 0], ["Zn", "1b", 0.5, 0.5, 0], ["Zn", "2g", 0, 0.5, 0.6347], ["Ga", "1c", 0.5, 0.5, 0.5], ["Ga", "1d", 0, 0, 0.5], ["Ga", "2g", 0, 0.5, 0.8755]], "relaxed_in": "r²SCAN", "starting_structure": "a calculated one from the Alexandria database"}, "values": {"unscreened_plasma_energy_of_free_electrons_eV": 4.24, "least_unscreened_plasma_energy_over_polarisations_eV": 3.83, "polarisation_of_plasmon_and_onset": "across c", "lowest_plasmon_eV": 13.36, "interband_onset_eV": null, "reflectance_percent": {"450 nm": 52, "550 nm": 58, "633 nm": 61, "650 nm": 61}, "permittivity_at_633_nm": {"ε1": -7.7, "ε2": 21}, "interband_ε2": {"0.5 eV": 82, "0.75 eV": 37, "1 eV": 32, "1.25 eV": 27, "1.5 eV": 28, "2 eV": 20, "3 eV": 12, "5 eV": 8.6}, "plasmonic_quality_−ε1/ε2_at_633_nm": 0.37, "colour_CIELAB": {"L*": 81, "a*": -1, "b*": 6, "C*": 6}, "sunlight_absorbed_by_an_opaque_piece_percent": 38, "daylight_through_a_10_nm_film_percent": 24, "width_of_hyperbolic_range_eV": 0.0, "absorption_of_a_small_sphere_in_water_um2_per_um3": {"400 to 700 nm": 17, "700 to 1350 nm": 5.1}, "mean_interband_ε2_from_800_to_2500_nm": 36}, "ground_state": {"method": "r²SCAN", "program": "dft", "energy_above_hull_meV_per_atom": 61, "magnetic_order": "none"}, "notes_on_the_results": {"notes": ["The free electrons' plasma energy is 4.24 eV (4.4 across c and 3.8 along c). The plasmon is given for light polarised across c, where the crystal conducts best. That polarisation's ε₁ first rises through zero at 1.31 eV, but with an ε₂ of 27 that is too damped to count as a plasmon. The lowest zero that is sharp, or has little loss, is the plasmon at 13.36 eV.", "For light polarised across c, the ε₂ of the transitions between bands is already over 1 at 0.3 eV, the lowest energy that is looked at, so no onset is given. A clear window, in which it stays under 1 just above the plasmon, is looked for only where the plasmon lies under 5 eV.", "At 633 nm, by axis, ε is −12 + 24i across c and 0.25 + 14i along c. Depending on the polarisation, it reflects 67% across c and 47% along c, a contrast of 20 points.", "The absorption of a small sphere of it in water has no strong, clear peak between 0.5 and 5 eV, but rises to 63 μm² per μm³ by 5 eV. The sphere's plasmon needs ε₁ near −3.5 and a small ε₂.", "From 1.93 eV to 3.47 eV, ε₁ is negative for one polarisation and positive for another, and that is the widest of several such stretches. But to count as hyperbolic it has to be larger in size than ε₂ in both, and no such range is 0.05 eV wide. Within that stretch it comes nearest at 2.68 eV, where ε is −5.8 + 12i across c and 1.8 + 13i along c."]}, "run_times": {"this_property": ["r²SCAN single point with independent-particle optics (10 atoms, 294 k-points, 147-point k-mesh for the optics, 152 bands, k·p interpolation between the k-points): 1.7 min on 4 vCPUs (AMD EPYC)."]}}